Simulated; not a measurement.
{"property": "core-level binding energies and their shifts (XPS)", "surface": "Ru(0001), with a full layer of H in fcc hollows", "species": "Br2 (bromine), after a reaction on the surface. It is split into 2 × Br (bonded to the surface's Ru). Within the adsorbate 1 Br–Br bond opened. Within the slab 3 Ru–H bonds opened and 1 Ru–H bond formed.", "structure_from": "r²SCAN+rVV10 in our DFT code relaxed it, after a search with a learned potential. That search was for the whole adsorbate and met this product on the way, so other products may lie lower, and the barrier to it wasn't calculated. In that functional it lies at -1.90 eV from the clean slab and the free adsorbate.", "series": ["Core levels of the products of the adsorption of the halogens on Ru(0001), with a full layer of H in fcc hollows, changing the halogen", "Core levels of the products of the adsorption of Br2 on Ru(0001), changing how the surface is ended"], "slab": "The slab was cut from the bulk crystal, with 4 atomic layers. The lowest 2 are held at the bulk's places. Here its cell has 64 Ru, 16 H and 2 Br in all, on 1.01 nm², which makes 0.99 of the added species per nm².", "definition": "A binding energy is the energy that takes one electron out of that atom's core shell, with the other electrons relaxed and the nuclei held, as in the main line of an X-ray photoelectron spectrum (XPS). It counts from the Fermi level. For a shift from a gas, the clean face's work function is added. A shift is this line less the other, so that a positive one is a higher binding energy. Its initial-state part is the change in the depth of the shell's Kohn–Sham level without a hole, and its final-state part is the rest, which is negative where the hole is better screened. Satellites, multiplets and vibrations are left out.", "method": "Plane-wave PAW DFT in VASP 6.6.1, in r²SCAN, RPBE and PBEsol, all on that one structure, with a cutoff of 450 eV, real-space projectors, Gaussian smearing of 0.15 eV, a shifted 3×3 mesh, and the Coulomb kernel cut off across the vacuum. The PAW files are Ru, H and Br_GW. Each energy is the difference of two self-consistent total energies, with and without the hole (ΔSCF). The hole is spherical and has no spin, and the rest of the core is frozen. The runs have no spin. The electron goes to the Fermi level. Our own classical correction, for a charge and its mirror image with the calculated dipole, takes out the repulsion of the hole's periodic images. Charges are Bader's, from critic2, and count the hole's own. They're only a rough guide to a shift, since a hole makes its atom's basin swell, and the border between two atoms of one element moves easily. So a species' gain of Bader electrons overstates what the hole draws from the slab, most of all where its atom is bonded to the surface. A bond here is a distance within about 0.4 Å of the sum of two covalent radii.", "scale": "The calculation gives only differences, so each functional is made to match one measured line of each element, which no shift depends on: Br 3d5/2 at 77.36 eV in HBr gas (as given by Beach, 1985); Ru 3d5/2 at 280 eV from the Fermi level in ruthenium (as given by the X-Ray Data Booklet).", "known_errors": "Our lab check was on faces of metals, clean and with atoms or small molecules. r²SCAN missed 19 measured shifts of the substrate's own top atoms by 0.07 eV on average, or 20% of their mean size (RPBE by 0.06 eV and PBEsol by 0.06 eV), and by 0.1 at most, and had the right sign in 15 of the 15 of 0.2 eV or more. It missed 34 binding energies by 0.20 eV on average, or 0.05% (RPBE by 0.26 eV and PBEsol by 0.27 eV), and by 0.7 at most. In a change of those from one species or surface to another it missed by 0.29 eV, or 23% of the changes' mean size. That met our own marks. On the molecules by which we chose the PAW files, r²SCAN's shifts differed on average from those of all-electron PySCF, whose whole core relaxes, by 0.08 eV for Br (3%; 4 molecules; 0.01 eV in the final-state part alone) and 0.34 eV for Ru (5%; 3 molecules; 0.07 eV in the final-state part alone). In tests on Al, Cu or Ru, a line moved by 0.02 eV on average and 0.07 at most with the holes twice as far apart, at the same coverage (6 holes, in PBEsol); by 0.01 eV on average and 0.02 at most with a finer k-mesh (6 holes, in PBEsol); by 0.04 eV on average and 0.14 at most with a cutoff of 600 eV and exact projectors (6 holes, in r²SCAN). At the top of a tall species the holes' distance moved one by 0.11 eV. No thicker slab of a metal was tested. No shift of a surface species from a free molecule was checked against measurements, and such a one also has the error of the face's vacuum level. The lines are for this coverage, and include the field of the species in the other cells. In three PBEsol tests outside metals, a quarter of the coverage moved a line by 0.14 to 0.37 eV, or 14 to 27% of the species' change to the vacuum level. A line also depends on its structure: bonds 0.02 Å shorter moved one molecule's Hf 4f by 0.22 eV.", "substrate": {"about": "Its own lines are of a hole in a supercell of 96 atoms of the bulk crystal, at the slab's calculated lattice. The scales' crystals have lattices of their own, so even a pure metal's line can differ a little from the one that sets its scale.", "binding_energy_eV": {"Ru 3d5/2": {"r²SCAN": 279.99, "RPBE": 280.0, "PBEsol": 279.99}}, "clean_face's_work_function_eV": {"r²SCAN": 5.0, "RPBE": 4.84, "PBEsol": 5.03}, "work_function_with_the_species_in_r²SCAN_eV": 5.39}, "lines": [{"line": "Br 3d5/2", "atom": "Br1", "which_is": "Br, bonded to 3 Ru of the surface", "atoms_like_it_with_itself": 1, "bond_lengths_ang": {"surface Ru": [2.57, 2.59, 2.59]}, "height_over_the_clean_face's_outermost_heavy_atom_ang": 2.1, "binding_energy_eV": {"r²SCAN": 68.98, "RPBE": 69.1, "PBEsol": 69.15}, "shifts": [{"from": "free Br2's Br bonded to Br", "eV": {"r²SCAN": -3.49, "RPBE": -3.45, "PBEsol": -3.29}, "initial-state_part_in_r²SCAN_eV": 0.02, "final-state_part_in_r²SCAN_eV": -3.51}], "in_r²SCAN": {"bader_charge_without_and_with_the_hole_e": [-0.25, 0.09], "species'_gain_of_bader_electrons_with_the_hole": 0.7, "correction_for_the_hole's_images_already_included_eV": 0.0}}, {"line": "Br 3d5/2", "atom": "Br2", "which_is": "Br, bonded to Ru of the surface", "atoms_like_it_with_itself": 1, "bond_lengths_ang": {"surface Ru": [2.67]}, "height_over_the_clean_face's_outermost_heavy_atom_ang": 2.8, "binding_energy_eV": {"r²SCAN": 67.01, "RPBE": 67.19, "PBEsol": 67.23}, "shifts": [{"from": "free Br2's Br bonded to Br", "eV": {"r²SCAN": -5.46, "RPBE": -5.37, "PBEsol": -5.21}, "initial-state_part_in_r²SCAN_eV": -2.08, "final-state_part_in_r²SCAN_eV": -3.38}], "in_r²SCAN": {"bader_charge_without_and_with_the_hole_e": [-0.41, 0.04], "species'_gain_of_bader_electrons_with_the_hole": 0.61, "correction_for_the_hole's_images_already_included_eV": -0.03}}, {"line": "Ru 3d5/2", "atom": "Ru3", "which_is": "surface Ru bonded to 2 H and 9 Ru, and to Br of the species", "atoms_like_it_with_itself": 3, "bond_lengths_ang": {"H": [1.88, 1.89], "Ru": "2.61 to 2.76", "species Br": [2.57]}, "height_over_the_clean_face's_outermost_heavy_atom_ang": 0.0, "binding_energy_eV": {"r²SCAN": 279.85, "RPBE": 279.86, "PBEsol": 279.85}, "shifts": [{"from": "the substrate's own line", "eV": {"r²SCAN": -0.14, "RPBE": -0.13, "PBEsol": -0.14}, "initial-state_part_in_r²SCAN_eV": -0.1, "final-state_part_in_r²SCAN_eV": -0.04}], "in_r²SCAN": {"bader_charge_without_and_with_the_hole_e": [0.19, -0.12], "correction_for_the_hole's_images_already_included_eV": 0.0}}, {"line": "Ru 3d5/2", "atom": "Ru4", "which_is": "surface Ru bonded to 4 H and 9 Ru", "atoms_like_it_with_itself": 1, "bond_lengths_ang": {"H": [1.59, 1.79, 1.79, 1.8], "Ru": "2.68 to 2.74"}, "height_over_the_clean_face's_outermost_heavy_atom_ang": 0.1, "binding_energy_eV": {"r²SCAN": 279.96, "RPBE": 279.97, "PBEsol": 279.9}, "shifts": [{"from": "the substrate's own line", "eV": {"r²SCAN": -0.03, "RPBE": -0.02, "PBEsol": -0.09}, "initial-state_part_in_r²SCAN_eV": -0.16, "final-state_part_in_r²SCAN_eV": 0.13}], "in_r²SCAN": {"bader_charge_without_and_with_the_hole_e": [0.19, -0.16], "correction_for_the_hole's_images_already_included_eV": 0.0}}, {"line": "Ru 3d5/2", "atom": "Ru5", "which_is": "surface Ru bonded to 3 H and 9 Ru, and to Br of the species", "atoms_like_it_with_itself": 1, "bond_lengths_ang": {"H": [1.89, 1.89, 1.9], "Ru": "2.67 to 2.74", "species Br": [2.67]}, "height_over_the_clean_face's_outermost_heavy_atom_ang": 0.1, "binding_energy_eV": {"r²SCAN": 279.95, "RPBE": 279.96, "PBEsol": 279.94}, "shifts": [{"from": "the substrate's own line", "eV": {"r²SCAN": -0.05, "RPBE": -0.04, "PBEsol": -0.06}, "initial-state_part_in_r²SCAN_eV": 0.01, "final-state_part_in_r²SCAN_eV": -0.06}], "in_r²SCAN": {"bader_charge_without_and_with_the_hole_e": [0.27, -0.05], "correction_for_the_hole's_images_already_included_eV": 0.0}}], "agreement_of_the_functionals": {"shifts_whose_sign_they_agree_on": 3, "shifts_whose_sign_they_disagree_on": 0, "other_shifts_within_0.1_eV_of_zero_in_one_or_more": 2, "their_mean_span": "0.11 eV, or 6% of the shifts' mean size"}, "clean_face's_top_atoms'_binding_energies_in_r²SCAN_eV": ["Ru bonded to 3 H and 9 Ru, 0.0 Å deep: 279.77", "Ru bonded to 12 Ru, 2.1 Å deep: 280.10"], "structure": {"about": "In Å, with z along the outward normal. The atoms with lines are numbered, and the rest of the species and the slab's nearest atoms follow.", "cell_ang": [[10.788, 0.0, 0.0], [-5.394, 9.343, 0.0], [0.0, 0.0, 20.0]], "atoms": ["Br1 0.00 0.00 0.00", "Br2 2.91 -1.68 0.70", "Ru3 -1.32 0.74 -2.08", "Ru4 5.41 -6.22 -1.97", "Ru5 2.74 -1.59 -1.97", "H 5.41 -6.26 -0.38", "H 6.79 -6.96 -1.10", "H 5.42 -4.67 -1.07", "H 4.03 -6.98 -1.11", "H -2.73 -0.02 -1.09", "H 1.27 -2.43 -1.14", "H 2.74 0.11 -1.13", "H 4.21 -2.43 -1.10", "Ru 0.00 -1.55 -2.07", "Ru 1.35 0.76 -2.07", "Ru -1.33 -0.79 -4.19", "Ru -2.67 1.55 -4.18", "Ru 0.02 1.55 -4.20", "Ru 4.06 -3.91 -2.11", "Ru 2.72 -3.12 -4.17", "Ru 4.06 -0.79 -4.17", "Ru 1.38 -0.79 -4.16", "Ru 5.44 -1.56 -2.10", "Ru -2.70 -1.58 -2.10", "Ru 6.77 -5.46 -4.20", "Ru 6.78 -3.89 -2.10", "Ru 4.06 -5.46 -4.21", "Ru 2.68 -6.22 -2.10", "Ru 1.37 -3.94 -2.09"]}, "run_times": ["the ground state of a slab in VASP, in PBEsol and then RPBE and then r²SCAN (82 atoms): 1,563 s on 16 vCPUs (Intel Xeon).", "a core hole of a slab in VASP, in PBEsol and then RPBE and then r²SCAN, 5 runs (82 atoms): 1,072 to 1,459 s each on 16 vCPUs (AMD EPYC, Intel Xeon)."]}